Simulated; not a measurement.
{"formula": "C9H6BrClS", "space_group": "P2_1/c", "property": "Bader charges", "method": {"name": "r²SCAN+rVV10, with Bader's analysis of the density", "program": "our DFT code", "known_error": "In our tests on over 100 crystals, our DFT code's and VASP's mean charges of an element differed by 0.01 e in the median, and by about 0.3 e at most, in perchlorates, where our DFT code's match a calculation with all the electrons."}, "notes": ["Sites are numbered by element in the order of the structure's list, and are given only where an element's atoms differ by 0.05 e or more.", "A Bader charge is not an oxidation state: in a salt it's usually smaller, and in an alloy it also counts how the atoms share the space.", "Our own script averages the atoms' charges, and gives any maximum of the density on a bond between two like atoms of a non-metal or metalloid to those atoms.", "The remaining notes are on the crystal's structure and ground state.", "In a crystal of molecules, the gap in r²SCAN+rVV10 was typically 35 to 45% narrower than by G₀W₀ in our tests."], "structure": {"cell": {"a": 7.187, "b": 13.255, "c": 9.301, "beta": 97.03}, "sites": [["C", "4e", 0.0241, 0.1865, 0.0185], ["C", "4e", 0.0309, 0.5283, 0.1846], ["C", "4e", 0.0471, 0.1111, 0.9112], ["C", "4e", 0.1229, 0.5906, 0.6772], ["C", "4e", 0.1314, 0.5218, 0.7911], ["C", "4e", 0.1572, 0.7193, 0.4901], ["C", "4e", 0.1767, 0.2235, 0.1246], ["C", "4e", 0.1985, 0.5083, 0.2732], ["C", "4e", 0.2107, 0.0602, 0.8858], ["H", "4e", 0.0285, 0.5827, 0.0977], ["H", "4e", 0.1296, 0.2298, 0.709], ["H", "4e", 0.2136, 0.7259, 0.921], ["H", "4e", 0.2615, 0.5071, 0.8599], ["H", "4e", 0.2695, 0.1643, 0.1715], ["H", "4e", 0.3432, 0.0744, 0.9514], ["S", "4e", 0.3053, 0.6618, 0.6244], ["Br", "4e", 0.3516, 0.1861, 0.53], ["Cl", "4e", 0.3994, 0.572, 0.2374]], "relaxed_in": "r²SCAN+rVV10", "starting_structure": "a measured one from the Crystallography Open Database"}, "values": {"mean_charges_e": {"C": -0.04, "H": 0.09, "S": 0.29, "Br": -0.2, "Cl": -0.27}, "charges_of_unlike_sites_e": {"C1": 0.05, "C2": 0.01, "C3": 0.0, "C4": -0.23, "C5": -0.01, "C6": -0.26, "C7": -0.01, "C8": 0.04, "C9": 0.02}, "mean_basin_volumes_Å3": {"C": 10.2, "H": 6.2, "S": 24.6, "Br": 35.7, "Cl": 29.9}}, "ground_state": {"method": "r²SCAN+rVV10", "program": "our DFT code", "energy_above_hull_meV_per_atom": 159, "magnetic_order": "none"}, "notes_on_the_results": {"notes": ["The remaining notes are on the crystal's structure and ground state.", "Its volume ends 6% smaller than in the measured structure from which it began. The calculation leaves out thermal and zero-point expansion."]}, "run_times": {"this_property": ["Our DFT code, r²SCAN+rVV10 single point with Bader charges (72 atoms, 48 k-points): 65 s on 16 vCPUs (Intel Xeon)."]}}